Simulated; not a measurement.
{"formula": "Ti6Co5", "space_group": "Cmmm", "property": "magnetic ground state among collinear orders", "method": {"name": "r²SCAN", "program": "dft", "known_error": "On metals of V to Ni other than oxides and halides in our tests, it told rightly whether a magnet has a net moment or is an antiferromagnet in 82 of 96, made strong magnets' net moments 14% too large on average, and gave moments to 13 of 22 that have no magnetic order. Its competing phases and elements may have used any of our builds. Put on one zero, their energies agreed within 0.13 meV per atom in nine of ten, but about one magnetic run in fifty ended in another state."}, "notes": ["The moments are spins alone, and a site's is that within a sphere whose radius is about 0.4 of its atom's shortest bond.", "A label such as Ti1 counts that element's sites, in the structure's order.", "The polarisation is averaged over about 0.1 eV.", "Moments that are too large can reverse the polarisation's sign, as they do in iron.", "r²SCAN puts the magnetic metals Cr, Fe and Co too low in energy beside many of their compounds, so one that has been made can seem unstable, most of all where that element is among its competing phases.", "In our tests r²SCAN made most magnetic metals' net moments too large, a few by over half. A weak moment can be several times too large, and even a large one may not be real."], "caution": "Some of these results are doubtful; see the notes after them.", "values": {"magnetic_order": "ferromagnetic", "kind_of_order_is_decided_in_this_method": true, "net_moment_μB_per_formula_unit": 2.43, "magnetisation_T": 0.18, "site_moments_μB": {"Ti1": -0.37, "Ti2": -0.31, "Co1": 1.18, "Co2": 1.36, "Co3": 1.0}, "spin_polarisation_at_fermi_level_percent": 44, "list_of_orders": [{"order": "parallel spins", "energy_meV_per_magnetic_atom": 0}, {"order": "spins opposed in all of the Co3–Co3 pairs at 2.86 Å, none of the Co2–Co3 pairs at 2.96 Å and all of the Co1–Co2 pairs at 4.14 Å", "energy_meV_per_magnetic_atom": 21}, {"order": "spins opposed in 1/4 of the Co3–Co3 pairs at 2.86 Å, none of the Co2–Co3 pairs at 2.96 Å and half of the Co1–Co2 pairs at 4.14 Å", "energy_meV_per_magnetic_atom": 22}]}, "structure": {"cell": {"a": 4.176, "b": 12.497, "c": 5.913}, "sites": [["Ti", "4k", 0, 0, 0.2601], ["Ti", "8n", 0, 0.3384, 0.2547], ["Co", "2b", 0.5, 0, 0], ["Co", "4i", 0, 0.1686, 0], ["Co", "4j", 0, 0.1715, 0.5]], "relaxed_in": "r²SCAN", "starting_structure": "a calculated one from the Alexandria database"}, "ground_state": {"method": "r²SCAN", "program": "dft", "energy_above_hull_meV_per_atom": 101}, "notes_on_the_results": {"notes": ["By their coarse meshes of k-points, the list's energies can be several meV off.", "The opposed moments on Ti are too small to count in the order's name, and over 0.5 μB they would make it ferrimagnetic.", "This is the lowest state found from 28 collinear starts. The list's distances and energies, per Co, are from rougher runs with fewer k-points, on the structure relaxed from parallel spins. With the two compared states relaxed and with the full k-points, the best other state lies 18.5 meV per Co higher. The list leaves out further states, from +31 up."]}}